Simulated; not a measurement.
{"formula": "TlH2PO4", "space_group": "P2_1/c", "property": "Bader charges", "method": {"name": "r²SCAN, with Bader's analysis of the density", "program": "our DFT code", "known_error": "In our tests on over 100 crystals, our DFT code's and VASP's mean charges of an element differed by 0.01 e in the median, and by about 0.3 e at most, in perchlorates, where our DFT code's match a calculation with all the electrons."}, "notes": ["A Bader charge is not an oxidation state: in a salt it's usually smaller, and in an alloy it also counts how the atoms share the space.", "Our own script averages the atoms' charges, and gives any maximum of the density on a bond between two like atoms of a non-metal or metalloid to those atoms.", "The values leave out spin–orbit coupling.", "The remaining notes are on the crystal's structure and ground state.", "The gap in r²SCAN is typically 20 to 30% too narrow, by our tests.", "With spin–orbit coupling a gap in r²SCAN is usually too narrow, so it needn't be nearer the real one than the gap without."], "caution": "The crystal's structure or ground state is in some doubt; see the notes after the results.", "structure": {"cell": {"a": 6.49, "b": 4.51, "c": 14.058, "beta": 92.95}, "sites": [["Tl", "4e", 0.231, 0.0166, 0.3712], ["H", "2a", 0, 0, 0], ["H", "2b", 0.5, 0, 0], ["H", "4e", 0.2634, 0.5264, 0.1827], ["P", "4e", 0.2642, 0.5155, 0.6207], ["O", "4e", 0.1182, 0.6589, 0.5438], ["O", "4e", 0.162, 0.2275, 0.1761], ["O", "4e", 0.3341, 0.7287, 0.192], ["O", "4e", 0.4599, 0.102, 0.0755]], "relaxed_in": "r²SCAN", "starting_structure": "a calculated one from the Materials Project"}, "values": {"mean_charges_e": {"Tl": 0.86, "H": 0.67, "P": 3.87, "O": -1.52}, "mean_basin_volumes_Å3": {"Tl": 30.6, "H": 1.1, "P": 2.9, "O": 16.7}}, "ground_state": {"method": "r²SCAN", "program": "our DFT code", "energy_above_hull_meV_per_atom": 6, "magnetic_order": "none"}, "notes_on_the_results": {"notes": ["The remaining notes are on the crystal's structure and ground state.", "The crystal lies 6 meV per atom above another structure of this formula, a measured one (COD 2103432) in space group P-1."]}, "run_times": {"this_property": ["Our DFT code, r²SCAN single point with Bader charges (32 atoms, 100 k-points): 13 s on 16 vCPUs (AMD EPYC)."]}}